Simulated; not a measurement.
{"formula": "Cs2CuBrCl6", "space_group": "I4/mmm", "property": "spin–orbit splittings at the band edges", "method": {"name": "r²SCAN with spin–orbit coupling", "program": "dft", "known_error": "In our tests on 11 semiconductors with no atom heavier than tellurium, r²SCAN's split-off energies were typically 5% under the measured ones (in Carrier and Wei, arXiv:cond-mat/0403409), while its gaps are usually too narrow, and its spin splittings have had only one test against measurement (Sakano et al., arXiv:1205.3005)."}, "notes": ["The bands, and so the gap, were made self-consistent with spin–orbit coupling, with no atom moved.", "The crystal has an inversion, which with time reversal keeps every level twofold, so no band's spins are split.", "Coordinates of k are in the reciprocal axes of the conventional cell.", "The remaining notes are on the crystal's structure and ground state.", "r²SCAN+rVV10 puts Cu's and Ag's filled d levels too high, so such a compound's gap is typically 1 to 2 eV too narrow, and can close."], "values": {"r²SCAN_gap_without_the_coupling_eV": 0.75, "r²SCAN_gap_with_the_coupling_eV": 0.67, "valence_top_at": "zone-boundary point k = (0.5, 0.5, 0.5)", "conduction_bottom_at": "near k = (0.5, 0.5, 0.17)", "valence_spin_splitting_meV": 0, "valence_spin_splitting_coefficient_α_eV_Å": 0, "conduction_spin_splitting_meV": 0, "conduction_spin_splitting_coefficient_α_eV_Å": 0}, "structure": {"cell": {"a": 7.488, "c": 10.471}, "sites": [["Cs", "4d", 0, 0.5, 0.25], ["Cu", "2a", 0, 0, 0], ["Br", "2b", 0, 0, 0.5], ["Cl", "4e", 0, 0, 0.2722], ["Cl", "8h", 0.2067, 0.2067, 0]], "relaxed_in": "r²SCAN+rVV10", "starting_structure": "a calculated one from the Alexandria database"}, "ground_state": {"method": "r²SCAN+rVV10", "program": "dft", "energy_above_hull_meV_per_atom": 0, "magnetic_order": "none"}, "notes_on_the_results": {"notes": ["Without the coupling, neither edge is a threefold level that lies clear of the other bands, so no split-off energy is given."]}, "run_times": {"this_property": ["r²SCAN single point, 2 runs (10 atoms): 7 s (3×3×3 k-mesh) and 9 s (5×5×5 k-mesh) on 4 vCPUs (Intel Xeon).", "r²SCAN single point with band energies, 3 runs (10 atoms, 75 k-points): from 10 s (bands at 10 k-points) to 18 s (bands at 61 k-points) on 4 vCPUs (Intel Xeon), summing to 42 s.", "r²SCAN+SOC single point with band energies (10 atoms, 75 k-points, with a search for the band edges over many further k-points): 16 s on 16 vCPUs (Intel Xeon).", "Together these used 8.1 vCPU-minutes."]}}